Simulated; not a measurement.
{"material": "amorphous Sc₀.₆Si₀.₄O₁.₇ on 4H-SiC", "family": "amorphous insulators on GaN and silicon carbide", "design": {"channel": "4H-SiC", "host": "Sc", "guest": "Si", "share": 0.4, "nitrogen": 0}, "what": "one periodic stack of amorphous Sc₀.₆Si₀.₄O₁.₇ and 4H-SiC(0001), with two interfaces", "formula": "Sc24C120H24O80Si136", "method": "Quenched from the melt with the learned potential PET-MAD, and partly relaxed in r²SCAN with the channel's inner planes held. The barriers use this stack's line-up, HSE06 edges for the channel, and dielectric-dependent PBE0 edges for the vibrating glass. The channel is two mirrored halves, whose backs are capped with hydrogen and face each other across a gap.", "check_against_measurements": {"summary": "Barriers for holes were compared with 18 photoemission values from three groups, mostly of simple oxides on GaN. A change of insulator within one group's values was 0.63 eV off, against 1.03 eV for predicting no change, but among the metal oxides alone it was hardly better than predicting no change. Barriers for electrons failed the same check (1.6 eV off, no better than no change), and oxynitrides, the interface's own dipole and the other properties are unchecked.", "properties": {"barrier for holes": {"bar": "missed, with an error in a change of 0.63 eV, where 0.5 was allowed and predicting no change gives 1.03", "least_change_taken_as_resolved": "0.65 eV"}}, "failed": {"barrier for electrons": "an error in a change of 1.63 eV, against a bar of 0.50 and 1.60 for predicting no change"}}, "known_limit": "Against 12 measured cases on GaN and SiC, ten of this method's conduction edges were within about 0.8 eV, as often high as low. MgO's was about 3 eV too low, and that of an oxide of Al and Ti 1.5 eV too high. So a change in the barrier for electrons between insulators was no better than predicting none.", "caveats": ["By our own rule, a cell is partly crystallised if its cations' strongest Bragg peak is over half a perfect crystal's. Glassy ones have 0.15 to 0.4 of it, and some lie between.", "The hybrid's gaps of these glasses can miss those of real films by about 2 eV either way. Silica's is 9.9 eV against a measured 8.9 (Afanas'ev and Stesmans, 2000), and MgO's barriers on GaN are 2.3 eV for holes and 0.1 for electrons, against a measured 1.2 and 2.8 (Supardan and colleagues, 2019)."], "quench_ps": 13.8, "partly_crystallised": false, "strongest_bragg_peak_of_the_cations": 0.212, "barriers_ev": {"electrons": 1.945, "holes": 1.959}, "r2scan_gap_at_one_k_point_ev": 2.777, "largest_force_left_ev_angstrom": 0.046, "structure_from_learned_potential": {"lattice_angstrom": [[9.228, 5.328, 0.0], [-9.228, 5.328, 0.0], [0.0, 0.0, 45.91]], "sites_fractional": [["Si", 0.0017, 0.5046, 0.5974], ["Si", 0.177, 0.8395, 0.5971], ["Si", 0.9998, 0.9997, 0.5971], ["Si", 0.1619, 0.3253, 0.5973], ["Si", 0.3382, 0.6701, 0.5957], ["Si", 0.3346, 0.1631, 0.5971], ["Si", 0.4933, 0.4994, 0.5969], ["Si", 0.6687, 0.8366, 0.5953], ["Si", 0.501, 0.005, 0.5964], ["Si", 0.668, 0.3375, 0.5984], ["Si", 0.8334, 0.6693, 0.5959], ["Si", 0.8347, 0.1715, 0.5977], ["C", 0.1696, 0.6692, 0.5837], ["C", 0.337, 0.0029, 0.5816], ["C", 0.1673, 0.163, 0.5836], ["C", 0.3287, 0.4973, 0.5832], ["C", 0.5033, 0.8385, 0.5828], ["C", 0.4997, 0.3352, 0.5844], ["C", 0.6637, 0.6655, 0.5831], ["C", 0.836, 0.0043, 0.5832], ["C", 0.6685, 0.1712, 0.5838], ["C", 0.8338, 0.5027, 0.5837], ["C", 0.0033, 0.8347, 0.5838], ["C", 0.0008, 0.3362, 0.5835], ["Si", 0.167, 0.667, 0.5423], ["Si", 0.3339, 0.0005, 0.5415], ["Si", 0.1665, 0.1655, 0.5422], ["Si", 0.3321, 0.499, 0.542], ["Si", 0.5006, 0.8347, 0.5418], ["Si", 0.5, 0.3336, 0.5425], ["Si", 0.6657, 0.6658, 0.5418], ["Si", 0.8341, 0.0013, 0.542], ["Si", 0.667, 0.1677, 0.5424], ["Si", 0.8332, 0.5002, 0.5422], ["Si", 0.001, 0.8339, 0.5422], ["Si", 0.0001, 0.3339, 0.5424], ["C", 0.1667, 0.5, 0.5285], ["C", 0.3333, 0.8333, 0.5285], ["C", 0.1667, 1.0, 0.5285], ["C", 0.3333, 0.3333, 0.5285], ["C", 0.5, 0.6667, 0.5285], ["C", 0.5, 0.1667, 0.5285], ["C", 0.6667, 0.5, 0.5285], ["C", 0.8333, 0.8333, 0.5285], ["C", 0.6667, 1.0, 0.5285], ["C", 0.8333, 0.3333, 0.5285], ["C", 0.0, 0.6667, 0.5285], ["C", 0.0, 0.1667, 0.5285], ["Si", 0.1667, 0.5, 0.4872], ["Si", 0.3333, 0.8333, 0.4872], ["Si", 0.1667, 1.0, 0.4872], ["Si", 0.3333, 0.3333, 0.4872], ["Si", 0.5, 0.6667, 0.4872], ["Si", 0.5, 0.1667, 0.4872], ["Si", 0.6667, 0.5, 0.4872], ["Si", 0.8333, 0.8333, 0.4872], ["Si", 0.6667, 1.0, 0.4872], ["Si", 0.8333, 0.3333, 0.4872], ["Si", 0.0, 0.6667, 0.4872], ["Si", 0.0, 0.1667, 0.4872], ["C", 0.1667, 0.6667, 0.4735], ["C", 0.3333, 0.0, 0.4735], ["C", 0.1667, 0.1667, 0.4735], ["C", 0.3333, 0.5, 0.4735], ["C", 0.5, 0.8333, 0.4735], ["C", 0.5, 0.3333, 0.4735], ["C", 0.6667, 0.6667, 0.4735], ["C", 0.8333, 0.0, 0.4735], ["C", 0.6667, 0.1667, 0.4735], ["C", 0.8333, 0.5, 0.4735], ["C", 0.0, 0.8333, 0.4735], ["C", 0.0, 0.3333, 0.4735], ["Si", 0.1667, 0.6667, 0.4324], ["Si", 0.3333, 0.0, 0.4324], ["Si", 0.1667, 0.1667, 0.4324], ["Si", 0.3333, 0.5, 0.4324], ["Si", 0.5, 0.8333, 0.4324], ["Si", 0.5, 0.3333, 0.4324], ["Si", 0.6667, 0.6667, 0.4324], ["Si", 0.8333, 0.0, 0.4324], ["Si", 0.6667, 0.1667, 0.4324], ["Si", 0.8333, 0.5, 0.4324], ["Si", 0.0, 0.8333, 0.4324], ["Si", 0.0, 0.3333, 0.4324], ["C", 1.0, 0.5, 0.4188], ["C", 0.1667, 0.8333, 0.4188], ["C", 0.0, 0.0, 0.4188], ["C", 0.1667, 0.3333, 0.4188], ["C", 0.3333, 0.6667, 0.4188], ["C", 0.3333, 0.1667, 0.4188], ["C", 0.5, 0.5, 0.4188], ["C", 0.6667, 0.8333, 0.4188], ["C", 0.5, 1.0, 0.4188], ["C", 0.6667, 0.3333, 0.4188], ["C", 0.8333, 0.6667, 0.4188], ["C", 0.8333, 0.1667, 0.4188], ["Si", 1.0, 0.5, 0.3775], ["Si", 0.1667, 0.8333, 0.3775], ["Si", 0.0, 0.0, 0.3775], ["Si", 0.1667, 0.3333, 0.3775], ["Si", 0.3333, 0.6667, 0.3775], ["Si", 0.3333, 0.1667, 0.3775], ["Si", 0.5, 0.5, 0.3775], ["Si", 0.6667, 0.8333, 0.3775], ["Si", 0.5, 1.0, 0.3775], ["Si", 0.6667, 0.3333, 0.3775], ["Si", 0.8333, 0.6667, 0.3775], ["Si", 0.8333, 0.1667, 0.3775], ["C", 0.1667, 0.6667, 0.3638], ["C", 0.3333, 0.0, 0.3638], ["C", 0.1667, 0.1667, 0.3638], ["C", 0.3333, 0.5, 0.3638], ["C", 0.5, 0.8333, 0.3638], ["C", 0.5, 0.3333, 0.3638], ["C", 0.6667, 0.6667, 0.3638], ["C", 0.8333, 0.0, 0.3638], ["C", 0.6667, 0.1667, 0.3638], ["C", 0.8333, 0.5, 0.3638], ["C", 0.0, 0.8333, 0.3638], ["C", 0.0, 0.3333, 0.3638], ["H", 0.1667, 0.6667, 0.3405], ["H", 0.3333, 0.0, 0.3405], ["H", 0.1667, 0.1667, 0.3405], ["H", 0.3333, 0.5, 0.3405], ["H", 0.5, 0.8333, 0.3405], ["H", 0.5, 0.3333, 0.3405], ["H", 0.6667, 0.6667, 0.3405], ["H", 0.8333, 0.0, 0.3405], ["H", 0.6667, 0.1667, 0.3405], ["H", 0.8333, 0.5, 0.3405], ["H", 0.0, 0.8333, 0.3405], ["H", 0.0, 0.3333, 0.3405], ["Si", 0.9995, 0.5023, 0.0026], ["Si", 0.1694, 0.8362, 0.9988], ["Si", 0.0005, 0.0004, 0.9977], ["Si", 0.1635, 0.3352, 0.0005], ["Si", 0.3333, 0.6694, 0.999], ["Si", 0.3316, 0.1689, 0.9975], ["Si", 0.4964, 0.5024, 0.9976], ["Si", 0.6674, 0.8413, 0.0005], ["Si", 0.5003, 0.0035, 0.0012], ["Si", 0.6664, 0.3367, 0.0012], ["Si", 0.8344, 0.6645, 0.9995], ["Si", 0.8332, 0.1701, 0.0009], ["C", 0.1683, 0.6696, 0.0136], ["C", 0.3342, 0.0043, 0.0131], ["C", 0.1654, 0.1666, 0.0126], ["C", 0.3332, 0.5027, 0.0132], ["C", 0.4996, 0.8357, 0.0139], ["C", 0.4976, 0.336, 0.0123], ["C", 0.6671, 0.6703, 0.0112], ["C", 0.8359, 0.0034, 0.0134], ["C", 0.6666, 0.1693, 0.0144], ["C", 0.8323, 0.5021, 0.0155], ["C", 0.9997, 0.8336, 0.0122], ["C", 0.9978, 0.3341, 0.0146], ["Si", 0.1675, 0.6676, 0.0548], ["Si", 0.3334, 0.0011, 0.0545], ["Si", 0.1665, 0.1661, 0.0542], ["Si", 0.3336, 0.5006, 0.0544], ["Si", 0.4996, 0.8334, 0.055], ["Si", 0.4988, 0.3337, 0.0542], ["Si", 0.6666, 0.6671, 0.0541], ["Si", 0.8343, 0.0006, 0.0548], ["Si", 0.6667, 0.1672, 0.0553], ["Si", 0.8331, 0.5007, 0.0557], ["Si", 1.0, 0.8334, 0.0541], ["Si", 0.9994, 0.3331, 0.0554], ["C", 0.1667, 0.5, 0.0684], ["C", 0.3333, 0.8333, 0.0684], ["C", 0.1667, 1.0, 0.0684], ["C", 0.3333, 0.3333, 0.0684], ["C", 0.5, 0.6667, 0.0684], ["C", 0.5, 0.1667, 0.0684], ["C", 0.6667, 0.5, 0.0684], ["C", 0.8333, 0.8333, 0.0684], ["C", 0.6667, 1.0, 0.0684], ["C", 0.8333, 0.3333, 0.0684], ["C", 0.0, 0.6667, 0.0684], ["C", 0.0, 0.1667, 0.0684], ["Si", 0.1667, 0.5, 0.1097], ["Si", 0.3333, 0.8333, 0.1097], ["Si", 0.1667, 1.0, 0.1097], ["Si", 0.3333, 0.3333, 0.1097], ["Si", 0.5, 0.6667, 0.1097], ["Si", 0.5, 0.1667, 0.1097], ["Si", 0.6667, 0.5, 0.1097], ["Si", 0.8333, 0.8333, 0.1097], ["Si", 0.6667, 1.0, 0.1097], ["Si", 0.8333, 0.3333, 0.1097], ["Si", 0.0, 0.6667, 0.1097], ["Si", 0.0, 0.1667, 0.1097], ["C", 0.1667, 0.6667, 0.1234], ["C", 0.3333, 0.0, 0.1234], ["C", 0.1667, 0.1667, 0.1234], ["C", 0.3333, 0.5, 0.1234], ["C", 0.5, 0.8333, 0.1234], ["C", 0.5, 0.3333, 0.1234], ["C", 0.6667, 0.6667, 0.1234], ["C", 0.8333, 0.0, 0.1234], ["C", 0.6667, 0.1667, 0.1234], ["C", 0.8333, 0.5, 0.1234], ["C", 0.0, 0.8333, 0.1234], ["C", 0.0, 0.3333, 0.1234], ["Si", 0.1667, 0.6667, 0.1645], ["Si", 0.3333, 0.0, 0.1645], ["Si", 0.1667, 0.1667, 0.1645], ["Si", 0.3333, 0.5, 0.1645], ["Si", 0.5, 0.8333, 0.1645], ["Si", 0.5, 0.3333, 0.1645], ["Si", 0.6667, 0.6667, 0.1645], ["Si", 0.8333, 0.0, 0.1645], ["Si", 0.6667, 0.1667, 0.1645], ["Si", 0.8333, 0.5, 0.1645], ["Si", 0.0, 0.8333, 0.1645], ["Si", 0.0, 0.3333, 0.1645], ["C", 1.0, 0.5, 0.1781], ["C", 0.1667, 0.8333, 0.1781], ["C", 0.0, 0.0, 0.1781], ["C", 0.1667, 0.3333, 0.1781], ["C", 0.3333, 0.6667, 0.1781], ["C", 0.3333, 0.1667, 0.1781], ["C", 0.5, 0.5, 0.1781], ["C", 0.6667, 0.8333, 0.1781], ["C", 0.5, 1.0, 0.1781], ["C", 0.6667, 0.3333, 0.1781], ["C", 0.8333, 0.6667, 0.1781], ["C", 0.8333, 0.1667, 0.1781], ["Si", 1.0, 0.5, 0.2194], ["Si", 0.1667, 0.8333, 0.2194], ["Si", 0.0, 0.0, 0.2194], ["Si", 0.1667, 0.3333, 0.2194], ["Si", 0.3333, 0.6667, 0.2194], ["Si", 0.3333, 0.1667, 0.2194], ["Si", 0.5, 0.5, 0.2194], ["Si", 0.6667, 0.8333, 0.2194], ["Si", 0.5, 1.0, 0.2194], ["Si", 0.6667, 0.3333, 0.2194], ["Si", 0.8333, 0.6667, 0.2194], ["Si", 0.8333, 0.1667, 0.2194], ["C", 0.1667, 0.6667, 0.2331], ["C", 0.3333, 0.0, 0.2331], ["C", 0.1667, 0.1667, 0.2331], ["C", 0.3333, 0.5, 0.2331], ["C", 0.5, 0.8333, 0.2331], ["C", 0.5, 0.3333, 0.2331], ["C", 0.6667, 0.6667, 0.2331], ["C", 0.8333, 0.0, 0.2331], ["C", 0.6667, 0.1667, 0.2331], ["C", 0.8333, 0.5, 0.2331], ["C", 0.0, 0.8333, 0.2331], ["C", 0.0, 0.3333, 0.2331], ["H", 0.1667, 0.6667, 0.2564], ["H", 0.3333, 0.0, 0.2564], ["H", 0.1667, 0.1667, 0.2564], ["H", 0.3333, 0.5, 0.2564], ["H", 0.5, 0.8333, 0.2564], ["H", 0.5, 0.3333, 0.2564], ["H", 0.6667, 0.6667, 0.2564], ["H", 0.8333, 0.0, 0.2564], ["H", 0.6667, 0.1667, 0.2564], ["H", 0.8333, 0.5, 0.2564], ["H", 0.0, 0.8333, 0.2564], ["H", 0.0, 0.3333, 0.2564], ["O", 0.0463, 0.5024, 0.8403], ["O", 0.4866, 0.0339, 0.7282], ["O", 0.1916, 0.8728, 0.7281], ["Si", 0.1584, 0.3774, 0.784], ["Sc", 0.217, 0.7105, 0.753], ["Si", 0.4274, 0.2314, 0.8794], ["O", 0.4803, 0.147, 0.6756], ["O", 0.8387, 0.5253, 0.806], ["Sc", 0.3304, 0.5477, 0.7131], ["O", 0.9957, 0.5091, 0.6329], ["O", 0.0116, 0.2797, 0.7635], ["O", 0.1577, 0.0211, 0.7926], ["Sc", 0.3262, 0.9873, 0.8141], ["Sc", 0.0771, 0.6479, 0.8125], ["O", 0.5433, 0.1714, 0.7997], ["O", 0.342, 0.6843, 0.9638], ["O", 0.4962, 0.0173, 0.6322], ["Si", 0.7094, 0.5351, 0.8774], ["O", 0.7625, 0.2861, 0.8411], ["O", 0.1199, 0.2523, 0.8096], ["O", 0.8489, 0.5217, 0.8689], ["O", 0.9446, 0.3209, 0.8835], ["O", 0.0526, 0.9819, 0.7137], ["O", 0.6689, 0.8679, 0.9639], ["Sc", 0.031, 0.3616, 0.6574], ["O", 0.9908, 0.7037, 0.6874], ["O", 0.3339, 0.8154, 0.9142], ["Sc", 0.2896, 0.3481, 0.9348], ["Sc", 0.8519, 0.5297, 0.6643], ["Sc", 0.9392, 0.3334, 0.7223], ["O", 0.6699, 0.3491, 0.6342], ["O", 0.976, 0.9778, 0.6338], ["O", 0.4064, 0.7608, 0.7245], ["Si", 0.0096, 0.0153, 0.9265], ["O", 0.1512, 0.3378, 0.9659], ["O", 0.6859, 0.3522, 0.9659], ["Sc", 0.5067, 0.9477, 0.8862], ["Si", 0.3443, 0.9894, 0.6538], ["Sc", 0.6826, 0.6638, 0.7064], ["O", 0.457, 0.9827, 0.8456], ["O", 0.3264, 0.1674, 0.9616], ["O", 0.9911, 0.9868, 0.962], ["Sc", 0.018, 0.879, 0.7558], ["Si", 0.4565, 0.4044, 0.758], ["Sc", 0.6514, 0.6812, 0.9349], ["O", 0.6644, 0.028, 0.9165], ["O", 0.2899, 0.8254, 0.7894], ["O", 0.2984, 0.3869, 0.767], ["O", 0.1314, 0.9773, 0.9116], ["O", 0.668, 0.4958, 0.6835], ["O", 0.7408, 0.0972, 0.7892], ["O", 0.2046, 0.9872, 0.6753], ["O", 0.8527, 0.3521, 0.6817], ["Si", 0.8244, 0.8326, 0.6463], ["Si", 0.4746, 0.909, 0.7043], ["O", 0.1369, 0.5177, 0.7268], ["O", 0.6275, 0.984, 0.6874], ["Sc", 0.6281, 0.1695, 0.7585], ["O", 0.4668, 0.4947, 0.6338], ["O", 0.8644, 0.4401, 0.9208], ["O", 0.0244, 0.696, 0.7683], ["O", 0.0224, 0.2401, 0.6914], ["Si", 0.9066, 0.4077, 0.86], ["Si", 0.6669, 0.0166, 0.9503], ["O", 0.7914, 0.1152, 0.7366], ["Sc", 0.6486, 0.3756, 0.8188], ["Si", 0.0955, 0.8626, 0.699], ["Si", 0.4012, 0.5864, 0.6539], ["Sc", 0.798, 0.8797, 0.867], ["O", 0.3408, 0.1498, 0.6327], ["O", 0.8573, 0.8958, 0.9102], ["O", 0.5006, 0.5257, 0.7322], ["O", 0.2231, 0.5082, 0.9196], ["O", 0.3715, 0.6811, 0.6305], ["Si", 0.8658, 0.1169, 0.767], ["Si", 0.3426, 0.6756, 0.9279], ["O", 0.3192, 0.2668, 0.6897], ["O", 0.1445, 0.8347, 0.8389], ["O", 0.8362, 0.1824, 0.6333], ["O", 0.5196, 0.0098, 0.9649], ["O", 0.1425, 0.2934, 0.6321], ["Sc", 0.1164, 0.1372, 0.6767], ["O", 0.5834, 0.4575, 0.7825], ["O", 0.9875, 0.0003, 0.8392], ["O", 0.4383, 0.2517, 0.7459], ["O", 0.7199, 0.6726, 0.86], ["O", 0.4995, 0.7041, 0.9158], ["O", 0.6785, 0.548, 0.911], ["O", 0.8178, 0.7231, 0.7424], ["O", 0.8177, 0.8291, 0.6801], ["Sc", 0.6536, 0.0833, 0.8286], ["O", 0.4907, 0.5104, 0.9617], ["O", 0.1844, 0.8485, 0.964], ["O", 0.8311, 0.6879, 0.6323], ["O", 0.2137, 0.8611, 0.6315], ["O", 0.8265, 0.6343, 0.9629], ["Sc", 0.1351, 0.9667, 0.8652], ["O", 0.6867, 0.8329, 0.6308], ["Si", 0.8333, 0.4851, 0.9512], ["Sc", 0.6785, 0.1524, 0.6635], ["Sc", 0.3531, 0.1124, 0.7141], ["O", 0.3151, 0.1408, 0.8524], ["O", 0.2482, 0.4976, 0.671], ["Sc", 0.0012, 0.3544, 0.9235], ["O", 0.1752, 0.5344, 0.7876], ["O", 0.5078, 0.651, 0.6813], ["O", 0.9809, 0.4979, 0.9673], ["O", 0.783, 0.3659, 0.7458], ["O", 0.0657, 0.184, 0.9196], ["O", 0.5713, 0.3749, 0.863], ["O", 0.4493, 0.1096, 0.8977], ["Sc", 0.8072, 0.5492, 0.7645], ["Sc", 0.4919, 0.3365, 0.6624], ["O", 0.6731, 0.9535, 0.8584], ["Si", 0.0567, 0.0775, 0.8074], ["Sc", 0.3067, 0.9923, 0.9351], ["O", 0.3659, 0.3039, 0.901], ["O", 0.3531, 0.8754, 0.6789], ["O", 0.8144, 0.1556, 0.9645], ["O", 0.9309, 0.0148, 0.7795]]}, "structure_after_r2scan": {"lattice_angstrom": [[9.228, 5.328, 0.0], [-9.228, 5.328, 0.0], [0.0, 0.0, 45.91]], "sites_fractional": [["Si", 0.0015, 0.502, 0.5975], ["Si", 0.1762, 0.837, 0.5972], ["Si", 0.9988, 0.9971, 0.5973], ["Si", 0.1616, 0.3235, 0.5972], ["Si", 0.3379, 0.6676, 0.596], ["Si", 0.3336, 0.1608, 0.5973], ["Si", 0.493, 0.4971, 0.5969], ["Si", 0.6684, 0.8339, 0.5957], ["Si", 0.5002, 0.0021, 0.5964], ["Si", 0.6676, 0.3349, 0.5985], ["Si", 0.8331, 0.667, 0.596], ["Si", 0.8341, 0.1686, 0.5977], ["C", 0.1693, 0.667, 0.5839], ["C", 0.3362, 0.0009, 0.5817], ["C", 0.1666, 0.161, 0.5837], ["C", 0.3287, 0.4956, 0.5832], ["C", 0.5029, 0.836, 0.5831], ["C", 0.4992, 0.333, 0.5846], ["C", 0.6634, 0.6634, 0.5832], ["C", 0.8352, 0.0017, 0.5833], ["C", 0.6678, 0.1687, 0.5839], ["C", 0.8335, 0.5007, 0.5839], ["C", 0.0028, 0.8327, 0.584], ["C", 0.0003, 0.334, 0.5836], ["Si", 0.1671, 0.6665, 0.5424], ["Si", 0.3338, 0.0003, 0.5416], ["Si", 0.1664, 0.165, 0.5423], ["Si", 0.3319, 0.4987, 0.5421], ["Si", 0.5007, 0.8343, 0.542], ["Si", 0.4999, 0.3331, 0.5426], ["Si", 0.6655, 0.6654, 0.542], ["Si", 0.8339, 0.0009, 0.5422], ["Si", 0.6669, 0.1673, 0.5425], ["Si", 0.8331, 0.4998, 0.5424], ["Si", 0.0011, 0.8335, 0.5424], ["Si", 0.0001, 0.3336, 0.5424], ["C", 0.1667, 0.5, 0.5285], ["C", 0.3333, 0.8333, 0.5285], ["C", 0.1667, 1.0, 0.5285], ["C", 0.3333, 0.3333, 0.5285], ["C", 0.5, 0.6667, 0.5285], ["C", 0.5, 0.1667, 0.5285], ["C", 0.6667, 0.5, 0.5285], ["C", 0.8333, 0.8333, 0.5285], ["C", 0.6667, 1.0, 0.5285], ["C", 0.8333, 0.3333, 0.5285], ["C", 0.0, 0.6667, 0.5285], ["C", 0.0, 0.1667, 0.5285], ["Si", 0.1667, 0.5, 0.4872], ["Si", 0.3333, 0.8333, 0.4872], ["Si", 0.1667, 1.0, 0.4872], ["Si", 0.3333, 0.3333, 0.4872], ["Si", 0.5, 0.6667, 0.4872], ["Si", 0.5, 0.1667, 0.4872], ["Si", 0.6667, 0.5, 0.4872], ["Si", 0.8333, 0.8333, 0.4872], ["Si", 0.6667, 1.0, 0.4872], ["Si", 0.8333, 0.3333, 0.4872], ["Si", 0.0, 0.6667, 0.4872], ["Si", 0.0, 0.1667, 0.4872], ["C", 0.1667, 0.6667, 0.4735], ["C", 0.3333, 0.0, 0.4735], ["C", 0.1667, 0.1667, 0.4735], ["C", 0.3333, 0.5, 0.4735], ["C", 0.5, 0.8333, 0.4735], ["C", 0.5, 0.3333, 0.4735], ["C", 0.6667, 0.6667, 0.4735], ["C", 0.8333, 0.0, 0.4735], ["C", 0.6667, 0.1667, 0.4735], ["C", 0.8333, 0.5, 0.4735], ["C", 0.0, 0.8333, 0.4735], ["C", 0.0, 0.3333, 0.4735], ["Si", 0.1667, 0.6667, 0.4324], ["Si", 0.3333, 0.0, 0.4324], ["Si", 0.1667, 0.1667, 0.4324], ["Si", 0.3333, 0.5, 0.4324], ["Si", 0.5, 0.8333, 0.4324], ["Si", 0.5, 0.3333, 0.4324], ["Si", 0.6667, 0.6667, 0.4324], ["Si", 0.8333, 0.0, 0.4324], ["Si", 0.6667, 0.1667, 0.4324], ["Si", 0.8333, 0.5, 0.4324], ["Si", 0.0, 0.8333, 0.4324], ["Si", 0.0, 0.3333, 0.4324], ["C", 1.0, 0.5, 0.4188], ["C", 0.1667, 0.8333, 0.4188], ["C", 0.0, 0.0, 0.4188], ["C", 0.1667, 0.3333, 0.4188], ["C", 0.3333, 0.6667, 0.4188], ["C", 0.3333, 0.1667, 0.4188], ["C", 0.5, 0.5, 0.4188], ["C", 0.6667, 0.8333, 0.4188], ["C", 0.5, 1.0, 0.4188], ["C", 0.6667, 0.3333, 0.4188], ["C", 0.8333, 0.6667, 0.4188], ["C", 0.8333, 0.1667, 0.4188], ["Si", 1.0, 0.5, 0.3775], ["Si", 0.1667, 0.8333, 0.3775], ["Si", 0.0, 0.0, 0.3775], ["Si", 0.1667, 0.3333, 0.3775], ["Si", 0.3333, 0.6667, 0.3775], ["Si", 0.3333, 0.1667, 0.3775], ["Si", 0.5, 0.5, 0.3775], ["Si", 0.6667, 0.8333, 0.3775], ["Si", 0.5, 1.0, 0.3775], ["Si", 0.6667, 0.3333, 0.3775], ["Si", 0.8333, 0.6667, 0.3775], ["Si", 0.8333, 0.1667, 0.3775], ["C", 0.1667, 0.6667, 0.3638], ["C", 0.3333, 0.0, 0.3638], ["C", 0.1667, 0.1667, 0.3638], ["C", 0.3333, 0.5, 0.3638], ["C", 0.5, 0.8333, 0.3638], ["C", 0.5, 0.3333, 0.3638], ["C", 0.6667, 0.6667, 0.3638], ["C", 0.8333, 0.0, 0.3638], ["C", 0.6667, 0.1667, 0.3638], ["C", 0.8333, 0.5, 0.3638], ["C", 0.0, 0.8333, 0.3638], ["C", 0.0, 0.3333, 0.3638], ["H", 0.1667, 0.6667, 0.3405], ["H", 0.3333, 0.0, 0.3405], ["H", 0.1667, 0.1667, 0.3405], ["H", 0.3333, 0.5, 0.3405], ["H", 0.5, 0.8333, 0.3405], ["H", 0.5, 0.3333, 0.3405], ["H", 0.6667, 0.6667, 0.3405], ["H", 0.8333, 0.0, 0.3405], ["H", 0.6667, 0.1667, 0.3405], ["H", 0.8333, 0.5, 0.3405], ["H", 0.0, 0.8333, 0.3405], ["H", 0.0, 0.3333, 0.3405], ["Si", 0.9989, 0.4998, 0.0029], ["Si", 0.168, 0.8329, 0.9992], ["Si", 0.9986, 0.9966, 0.9981], ["Si", 0.1616, 0.3325, 0.0004], ["Si", 0.3321, 0.6662, 0.9992], ["Si", 0.3303, 0.1661, 0.9977], ["Si", 0.495, 0.4989, 0.9978], ["Si", 0.6662, 0.8382, 0.0006], ["Si", 0.4994, 0.0008, 0.0013], ["Si", 0.6666, 0.3345, 0.001], ["Si", 0.8339, 0.6627, 0.9997], ["Si", 0.8319, 0.1671, 0.0009], ["C", 0.1676, 0.667, 0.0138], ["C", 0.3335, 0.0019, 0.0131], ["C", 0.164, 0.1643, 0.0126], ["C", 0.3318, 0.4998, 0.0132], ["C", 0.4984, 0.8331, 0.0139], ["C", 0.4975, 0.3334, 0.0122], ["C", 0.6661, 0.6678, 0.0112], ["C", 0.8348, 0.0009, 0.0134], ["C", 0.6657, 0.1672, 0.0143], ["C", 0.8317, 0.5001, 0.0155], ["C", 0.9989, 0.8313, 0.0126], ["C", 0.9966, 0.3317, 0.0146], ["Si", 0.1673, 0.667, 0.0548], ["Si", 0.3334, 0.0007, 0.0544], ["Si", 0.1662, 0.1657, 0.0541], ["Si", 0.3332, 0.4999, 0.0544], ["Si", 0.4993, 0.8329, 0.0549], ["Si", 0.4988, 0.3331, 0.0541], ["Si", 0.6664, 0.6667, 0.054], ["Si", 0.8342, 0.0003, 0.0547], ["Si", 0.6665, 0.1669, 0.0551], ["Si", 0.8329, 0.5003, 0.0556], ["Si", 0.9998, 0.8328, 0.0542], ["Si", 0.9991, 0.3324, 0.0553], ["C", 0.1667, 0.5, 0.0684], ["C", 0.3333, 0.8333, 0.0684], ["C", 0.1667, 1.0, 0.0684], ["C", 0.3333, 0.3333, 0.0684], ["C", 0.5, 0.6667, 0.0684], ["C", 0.5, 0.1667, 0.0684], ["C", 0.6667, 0.5, 0.0684], ["C", 0.8333, 0.8333, 0.0684], ["C", 0.6667, 1.0, 0.0684], ["C", 0.8333, 0.3333, 0.0684], ["C", 0.0, 0.6667, 0.0684], ["C", 0.0, 0.1667, 0.0684], ["Si", 0.1667, 0.5, 0.1097], ["Si", 0.3333, 0.8333, 0.1097], ["Si", 0.1667, 1.0, 0.1097], ["Si", 0.3333, 0.3333, 0.1097], ["Si", 0.5, 0.6667, 0.1097], ["Si", 0.5, 0.1667, 0.1097], ["Si", 0.6667, 0.5, 0.1097], ["Si", 0.8333, 0.8333, 0.1097], ["Si", 0.6667, 1.0, 0.1097], ["Si", 0.8333, 0.3333, 0.1097], ["Si", 0.0, 0.6667, 0.1097], ["Si", 0.0, 0.1667, 0.1097], ["C", 0.1667, 0.6667, 0.1234], ["C", 0.3333, 0.0, 0.1234], ["C", 0.1667, 0.1667, 0.1234], ["C", 0.3333, 0.5, 0.1234], ["C", 0.5, 0.8333, 0.1234], ["C", 0.5, 0.3333, 0.1234], ["C", 0.6667, 0.6667, 0.1234], ["C", 0.8333, 0.0, 0.1234], ["C", 0.6667, 0.1667, 0.1234], ["C", 0.8333, 0.5, 0.1234], ["C", 0.0, 0.8333, 0.1234], ["C", 0.0, 0.3333, 0.1234], ["Si", 0.1667, 0.6667, 0.1645], ["Si", 0.3333, 0.0, 0.1645], ["Si", 0.1667, 0.1667, 0.1645], ["Si", 0.3333, 0.5, 0.1645], ["Si", 0.5, 0.8333, 0.1645], ["Si", 0.5, 0.3333, 0.1645], ["Si", 0.6667, 0.6667, 0.1645], ["Si", 0.8333, 0.0, 0.1645], ["Si", 0.6667, 0.1667, 0.1645], ["Si", 0.8333, 0.5, 0.1645], ["Si", 0.0, 0.8333, 0.1645], ["Si", 0.0, 0.3333, 0.1645], ["C", 1.0, 0.5, 0.1781], ["C", 0.1667, 0.8333, 0.1781], ["C", 0.0, 0.0, 0.1781], ["C", 0.1667, 0.3333, 0.1781], ["C", 0.3333, 0.6667, 0.1781], ["C", 0.3333, 0.1667, 0.1781], ["C", 0.5, 0.5, 0.1781], ["C", 0.6667, 0.8333, 0.1781], ["C", 0.5, 1.0, 0.1781], ["C", 0.6667, 0.3333, 0.1781], ["C", 0.8333, 0.6667, 0.1781], ["C", 0.8333, 0.1667, 0.1781], ["Si", 1.0, 0.5, 0.2194], ["Si", 0.1667, 0.8333, 0.2194], ["Si", 0.0, 0.0, 0.2194], ["Si", 0.1667, 0.3333, 0.2194], ["Si", 0.3333, 0.6667, 0.2194], ["Si", 0.3333, 0.1667, 0.2194], ["Si", 0.5, 0.5, 0.2194], ["Si", 0.6667, 0.8333, 0.2194], ["Si", 0.5, 1.0, 0.2194], ["Si", 0.6667, 0.3333, 0.2194], ["Si", 0.8333, 0.6667, 0.2194], ["Si", 0.8333, 0.1667, 0.2194], ["C", 0.1667, 0.6667, 0.2331], ["C", 0.3333, 0.0, 0.2331], ["C", 0.1667, 0.1667, 0.2331], ["C", 0.3333, 0.5, 0.2331], ["C", 0.5, 0.8333, 0.2331], ["C", 0.5, 0.3333, 0.2331], ["C", 0.6667, 0.6667, 0.2331], ["C", 0.8333, 0.0, 0.2331], ["C", 0.6667, 0.1667, 0.2331], ["C", 0.8333, 0.5, 0.2331], ["C", 0.0, 0.8333, 0.2331], ["C", 0.0, 0.3333, 0.2331], ["H", 0.1667, 0.6667, 0.2564], ["H", 0.3333, 0.0, 0.2564], ["H", 0.1667, 0.1667, 0.2564], ["H", 0.3333, 0.5, 0.2564], ["H", 0.5, 0.8333, 0.2564], ["H", 0.5, 0.3333, 0.2564], ["H", 0.6667, 0.6667, 0.2564], ["H", 0.8333, 0.0, 0.2564], ["H", 0.6667, 0.1667, 0.2564], ["H", 0.8333, 0.5, 0.2564], ["H", 0.0, 0.8333, 0.2564], ["H", 0.0, 0.3333, 0.2564], ["O", 0.0397, 0.4816, 0.8438], ["O", 0.4848, 0.0238, 0.7284], ["O", 0.1881, 0.8579, 0.7284], ["Si", 0.1557, 0.3551, 0.786], ["Sc", 0.2148, 0.6976, 0.7535], ["Si", 0.4161, 0.2102, 0.8794], ["O", 0.4793, 0.1406, 0.6759], ["O", 0.8413, 0.4989, 0.8059], ["Sc", 0.3301, 0.5387, 0.7131], ["O", 0.995, 0.5029, 0.6332], ["O", 0.0184, 0.257, 0.763], ["O", 0.1533, 0.0004, 0.7938], ["Sc", 0.3229, 0.967, 0.8145], ["Sc", 0.0731, 0.62, 0.8139], ["O", 0.5429, 0.1521, 0.8], ["O", 0.3401, 0.6763, 0.9639], ["O", 0.4951, 0.0132, 0.6323], ["Si", 0.6953, 0.5135, 0.8777], ["O", 0.7553, 0.2617, 0.8425], ["O", 0.1086, 0.227, 0.8114], ["O", 0.8315, 0.4962, 0.8683], ["O", 0.9282, 0.2965, 0.8864], ["O", 0.0519, 0.9712, 0.7144], ["O", 0.6667, 0.8628, 0.964], ["Sc", 0.0298, 0.355, 0.6576], ["O", 0.9898, 0.6944, 0.6873], ["O", 0.3283, 0.8029, 0.9147], ["Sc", 0.2849, 0.3295, 0.9355], ["Sc", 0.8497, 0.5206, 0.6642], ["Sc", 0.94, 0.3163, 0.7228], ["O", 0.6695, 0.3441, 0.6345], ["O", 0.9749, 0.9731, 0.6342], ["O", 0.4052, 0.7517, 0.7241], ["Si", 0.0057, 0.0011, 0.9269], ["O", 0.1469, 0.3322, 0.9658], ["O", 0.689, 0.3509, 0.9656], ["Sc", 0.5019, 0.93, 0.8867], ["Si", 0.3436, 0.9831, 0.6539], ["Sc", 0.6815, 0.6534, 0.7072], ["O", 0.4516, 0.9626, 0.8461], ["O", 0.323, 0.1625, 0.9617], ["O", 0.9856, 0.9753, 0.9625], ["Sc", 0.016, 0.8612, 0.7564], ["Si", 0.4572, 0.3934, 0.7594], ["Sc", 0.648, 0.67, 0.9353], ["O", 0.6607, 0.0177, 0.9165], ["O", 0.295, 0.8084, 0.7894], ["O", 0.3049, 0.3738, 0.7723], ["O", 0.1268, 0.9617, 0.9124], ["O", 0.6665, 0.4861, 0.6842], ["O", 0.749, 0.0889, 0.7902], ["O", 0.2039, 0.9792, 0.6758], ["O", 0.8525, 0.3438, 0.6822], ["Si", 0.8235, 0.8266, 0.6467], ["Si", 0.4734, 0.9006, 0.7042], ["O", 0.1378, 0.5017, 0.7282], ["O", 0.6272, 0.9786, 0.6875], ["Sc", 0.6311, 0.1513, 0.7593], ["O", 0.4655, 0.4889, 0.6339], ["O", 0.8755, 0.4488, 0.9207], ["O", 0.0249, 0.6823, 0.7695], ["O", 0.0209, 0.2294, 0.6911], ["Si", 0.8956, 0.384, 0.8621], ["Si", 0.6647, 0.0103, 0.9503], ["O", 0.7912, 0.0957, 0.7375], ["Sc", 0.6503, 0.3564, 0.8198], ["Si", 0.094, 0.8528, 0.6993], ["Si", 0.3999, 0.5797, 0.654], ["Sc", 0.7899, 0.8587, 0.8675], ["O", 0.3385, 0.1459, 0.6331], ["O", 0.8535, 0.8801, 0.9106], ["O", 0.4957, 0.5147, 0.7336], ["O", 0.221, 0.498, 0.9197], ["O", 0.3704, 0.6754, 0.6309], ["Si", 0.8681, 0.0987, 0.7676], ["Si", 0.3396, 0.6643, 0.9281], ["O", 0.3176, 0.2593, 0.6899], ["O", 0.1414, 0.8103, 0.8391], ["O", 0.8356, 0.1779, 0.6333], ["O", 0.518, 0.0057, 0.9648], ["O", 0.1428, 0.2912, 0.6321], ["Sc", 0.1166, 0.1282, 0.6762], ["O", 0.5898, 0.4434, 0.7826], ["O", 0.9812, 0.9728, 0.8403], ["O", 0.4326, 0.2403, 0.7464], ["O", 0.7085, 0.6509, 0.8599], ["O", 0.4979, 0.6964, 0.9159], ["O", 0.6693, 0.5316, 0.9114], ["O", 0.8179, 0.7051, 0.7424], ["O", 0.8163, 0.8192, 0.6805], ["Sc", 0.648, 0.0606, 0.8289], ["O", 0.4882, 0.5027, 0.9619], ["O", 0.1816, 0.8419, 0.9645], ["O", 0.8302, 0.6827, 0.6326], ["O", 0.2132, 0.8568, 0.6316], ["O", 0.8264, 0.6324, 0.963], ["Sc", 0.1288, 0.9381, 0.8661], ["O", 0.6871, 0.8291, 0.6312], ["Si", 0.836, 0.4852, 0.951], ["Sc", 0.6774, 0.1466, 0.6633], ["Sc", 0.3521, 0.1036, 0.7146], ["O", 0.3038, 0.1153, 0.8528], ["O", 0.2471, 0.4908, 0.6713], ["Sc", 0.0007, 0.3477, 0.9255], ["O", 0.1629, 0.5075, 0.7898], ["O", 0.5069, 0.6405, 0.6815], ["O", 0.9802, 0.4933, 0.9677], ["O", 0.7843, 0.3469, 0.7463], ["O", 0.0633, 0.1702, 0.9207], ["O", 0.559, 0.3531, 0.8632], ["O", 0.4419, 0.0919, 0.8978], ["Sc", 0.8089, 0.5305, 0.7649], ["Sc", 0.4897, 0.3295, 0.6626], ["O", 0.6671, 0.9332, 0.8589], ["Si", 0.0503, 0.0535, 0.8088], ["Sc", 0.3054, 0.982, 0.9356], ["O", 0.3558, 0.2837, 0.901], ["O", 0.3528, 0.869, 0.6789], ["O", 0.8115, 0.1508, 0.9644], ["O", 0.9249, 0.9907, 0.7809]]}, "definitions": "The barrier for holes is the channel's valence edge less the insulator's, and that for electrons is the insulator's conduction edge less the channel's. By our own rule, the glass's valence edge passes over one filled level for every 20 anions, which in oxides usually puts it 0.2 to 0.7 eV under the highest, and with nitrogen can put it further. Its conduction edge passes over up to as many empty levels that are spread over fewer than ten atoms.", "run_times": ["r²SCAN and HSE06 on the channel's crystal (8 atoms): 8 s on 16 vCPUs (Intel Xeon).", "melt, quench and vibrations of the glass with PET-MAD, 6 runs (108 atoms): 976 to 2,361 s each on 4 vCPUs (AMD EPYC, Intel Xeon).", "r²SCAN relaxation of the glass in the DFT code, 6 runs (108 atoms): 105 to 557 s each on 16 vCPUs (AMD EPYC, Intel Xeon).", "levels of the glass in the DFT code, once with HSE06 and twice with dielectric-dependent PBE0, 6 runs (108 atoms): 223 to 431 s each on 16 vCPUs (AMD EPYC).", "melt and quench of the insulator on the channel with PET-MAD, 10 runs (288 atoms): 1,111 to 1,510 s each on 16 vCPUs (AMD EPYC).", "r²SCAN relaxation of the stack in the DFT code, 10 runs (384 atoms): 168 to 946 s each on 16 vCPUs (AMD EPYC, Intel Xeon)."]}